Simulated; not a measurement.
{"formula": "Y", "space_group": "P6_3/mmc", "property": "Bader charges", "method": {"name": "r²SCAN, with Bader's analysis of the density", "program": "our DFT code", "known_error": "In our tests on over 100 crystals, our DFT code's and VASP's mean charges of an element differed by 0.01 e in the median, and by about 0.3 e at most, in perchlorates, where our DFT code's match a calculation with all the electrons."}, "notes": ["A Bader charge is not an oxidation state: in a salt it's usually smaller, and in an alloy it also counts how the atoms share the space.", "Our own script averages the atoms' charges, and gives any maximum of the density on a bond between two like atoms of a non-metal or metalloid to those atoms.", "Electrons between the atoms, as in an electride, count as an atom's unless the density has a maximum there.", "The remaining notes are on the crystal's structure and ground state.", "r²SCAN can give a metal moments that are too large, or that the real one lacks, and can choose the wrong order."], "caution": "Some of these results are doubtful; see the notes after them.", "structure": {"cell": {"a": 3.641, "c": 5.879}, "sites": [["Y", "2c", "1/3", "2/3", 0.25]], "relaxed_in": "r²SCAN", "starting_structure": "a measured one from the Crystallography Open Database"}, "values": {"mean_charges_e": {"Y": null}, "mean_basin_volumes_Å3": {"Y": 32.3}, "electrons_outside_the_atoms_per_formula_unit": null}, "ground_state": {"method": "r²SCAN", "program": "our DFT code", "energy_above_hull_meV_per_atom": 0, "magnetic_order": "ferromagnetic"}, "notes_on_the_results": {"notes": ["The density has maxima away from the nuclei, whose 0.14 electrons per formula unit belong to no atom.", "Some are so faint that a small change of the density could remove them. Y has +0.14 e with them and about +0.00 without, so its charge is not settled.", "The basins leave out 4% of the cell, where the density is under 0.001 electrons per bohr³ or belongs to no atom.", "The remaining notes are on the crystal's structure and ground state.", "Learned potentials relaxed some other structures of this formula and put them higher, and DFT didn't calculate them, so one may still be lower."]}, "run_times": {"this_property": ["Our DFT code, r²SCAN single point with Bader charges (2 atoms, 3,888 k-points, spin-polarised): 18 s on 4 vCPUs (AMD EPYC)."]}}